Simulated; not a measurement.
{"formula": "Ge(SO4)2", "space_group": "R3", "property": "electronic permittivity and Born charges", "method": {"name": "HSE06 perturbation theory, with the ions held, on the structure from r²SCAN", "program": "dft", "known_error": "In our tests of HSE06 on 19 crystals without moments, the electronic permittivity was typically 2% from the measured one, and at worst 35% too low."}, "notes": ["The indices and the reflectance, at normal incidence, hold well below the gap and above the vibrations, and the polarisability is by Clausius and Mossotti's relation. A single permittivity is a mean over directions, and the single index and the reflectance follow from the mean electronic permittivity. The principal indices are listed lowest first, and the birefringence is their spread.", "Tensors have x along a and y in the plane of a and b, and a Born tensor is that of the atom at its site's listed position, with a row for each direction of the field. An element's sites are numbered in the structure's order.", "The structure's stability wasn't tested in HSE06.", "The remaining notes are on the crystal's structure and ground state.", "The gap in r²SCAN is typically 20 to 30% too narrow, by our tests."], "structure": {"cell": {"a": 7.937, "c": 21.949}, "sites": [["Ge", "3a", 0, 0, 0], ["Ge", "3a", 0, 0, 0.2032], ["Ge", "3a", 0, 0, 0.4934], ["S", "9b", 0.0089, 0.2853, 0.1001], ["S", "9b", 0.0434, 0.6689, 0.2652], ["O", "9b", 0.03, 0.1953, 0.4372], ["O", "9b", 0.0438, 0.8257, 0.5406], ["O", "9b", 0.0696, 0.2168, 0.1552], ["O", "9b", 0.0796, 0.5247, 0.4298], ["O", "9b", 0.0885, 0.2293, 0.0456], ["O", "9b", 0.1736, 0.7309, 0.9149], ["O", "9b", 0.1884, 0.7701, 0.3095], ["O", "9b", 0.197, 0.7471, 0.6156]], "relaxed_in": "r²SCAN", "starting_structure": "a guess, made by putting other elements into another crystal's structure, and relaxing or resizing it with learned potentials"}, "values": {"electronic_permittivity": 2.66, "refractive_index": 1.63, "principal_refractive_indices": [1.619, 1.635, 1.635], "birefringence": 0.015, "reflectance_below_the_gap": 0.057, "electronic_polarisability_Å3_per_formula_unit": 11.3, "electronic_permittivity_tensor": [[2.67, 0, 0], [0, 2.67, 0], [0, 0, 2.62]], "born_charges_e": [{"site": "Ge1", "mean": 4.73, "tensor": [[4.53, -0.56, 0], [0.56, 4.53, 0], [0, 0, 5.13]]}, {"site": "Ge2", "mean": 4.37, "tensor": [[4.42, -0.58, 0], [0.58, 4.42, 0], [0, 0, 4.28]]}, {"site": "Ge3", "mean": 4.61, "tensor": [[4.71, -0.23, 0], [0.23, 4.71, 0], [0, 0, 4.43]]}, {"site": "S1", "mean": 3.75, "tensor": [[3.04, 0.25, 0.08], [-0.77, 4.26, 0.1], [0.06, 0.77, 3.95]]}, {"site": "S2", "mean": 3.92, "tensor": [[4.12, 0.16, -0.8], [-0.57, 4.01, -0.43], [-0.01, -0.85, 3.62]]}, {"site": "O1", "mean": -1.69, "tensor": [[-2.11, 1.16, -0.46], [0.97, -1.77, 0.45], [-0.55, 0.62, -1.18]]}, {"site": "O2", "mean": -1.72, "tensor": [[-1.07, 0.39, -0.58], [0.36, -1.94, 1.29], [-0.34, 0.87, -2.13]]}, {"site": "O3", "mean": -1.64, "tensor": [[-1.17, 0.25, -0.51], [0.51, -1.64, 0.85], [-0.68, 0.53, -2.1]]}, {"site": "O4", "mean": -0.99, "tensor": [[-0.88, -0.12, -0.02], [0.03, -1.27, 0.02], [-0.06, 0.1, -0.81]]}, {"site": "O5", "mean": -1.67, "tensor": [[-1.26, 0.29, 0.5], [0.53, -1.5, -0.83], [0.78, -0.76, -2.26]]}, {"site": "O6", "mean": -1.69, "tensor": [[-2.74, -0.62, 0.73], [-0.41, -1.11, 0.06], [0.9, 0.17, -1.22]]}, {"site": "O7", "mean": -1.05, "tensor": [[-1.06, -0.22, -0.12], [-0.14, -1.01, -0.16], [-0.2, -0.17, -1.09]]}, {"site": "O8", "mean": -1.8, "tensor": [[-3.0, -0.1, -0.88], [0.02, -1.0, 0.04], [-1.32, -0.06, -1.4]]}]}, "ground_state": {"method": "r²SCAN", "program": "dft", "energy_above_hull_meV_per_atom": 24, "magnetic_order": "none"}, "notes_on_the_results": {"notes": ["The remaining notes are on the crystal's structure and ground state.", "The crystal lies 24 meV per atom above another structure of this formula, one from our own calculations in space group P-3, whose strongest bonds, judged by their lengths, form layers."]}, "run_times": {"this_property": ["HSE06 single point (33 atoms, 2×2×2 k-mesh): 14 s on 16 vCPUs (Intel Xeon).", "HSE06 DFPT permittivity and Born charges with their ground state (33 atoms, 2×2×2 k-mesh, further k-points of its own for the field's response): 2.0 min on 16 vCPUs (Intel Xeon).", "Together these used 37 vCPU-minutes."]}}